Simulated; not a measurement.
{"formula": "ScCuGa2", "space_group": "Pnma", "property": "orbital make-up of the electronic states", "method": {"name": "r²SCAN, with Löwdin's projections of the states", "program": "our DFT code", "known_error": "In our tests on 61 crystals, our DFT code and VASP agreed within 0.05 eV on a centre and 1 point on a share nine times in ten, but another choice of orbitals often changes a share by 10 to 60% of itself, and typically moves a centre by 0.1 eV, or by 0.3 for an early metal's d and 0.7 for a metal's p."}, "notes": ["Our DFT code projects the states on free atoms' orbitals, made orthogonal by Löwdin's method, and our own script averages over energy, so counts and shares are approximate.", "A shell's centre is the mean energy of the middle 80% of its filled states, over all its element's atoms, and its marks are the means around their 10% and 90% points. Its count includes its share of the bonds, so a formally empty shell has one too.", "Energies are from the Fermi level, and states are counted down to −12 eV, or −17 for Sc 3d, Ga 4s and Ga 4p. A shell may have gaps between its marks, so its centre is a mean and needn't be a level. Weight in a distant band can pull a mark far out, and the centre too.", "Densities of states are of both spins, and are converged to about 5%, except beside narrow peaks and in dips. Those at the Fermi level are averaged over about 0.1 eV, so beside a steep edge they take in its tail.", "The rest of the states lies in shells that aren't named, such as most elements' outer s, or in no orbital, as between the atoms. Most metals' empty p shells aren't projected on, so their neighbours' counts and shares take in part of that weight.", "The d shell of Sc is wide enough to take in part of the neighbours' states, so its weight in the filled states and at the Fermi level can be too high."], "structure": {"cell": {"a": 6.38, "b": 4.114, "c": 9.7}, "sites": [["Sc", "4c", 0.2444, 0.25, 0.1665], ["Cu", "4c", 0.4442, 0.25, 0.901], ["Ga", "4c", 0.0612, 0.25, 0.8409], ["Ga", "4c", 0.2691, 0.25, 0.4597]], "relaxed_in": "r²SCAN", "starting_structure": "a calculated one from the Alexandria database"}, "values": {"filled_shells": {"Sc 3d": {"electrons_per_atom": 1.9, "centre_eV": -2.33, "lower_mark_eV": -6.4, "upper_mark_eV": -0.4}, "Cu 3d": {"electrons_per_atom": 9.7, "centre_eV": -3.86, "lower_mark_eV": -4.7, "upper_mark_eV": -2.9}, "Ga 4s": {"electrons_per_atom": 1.1, "centre_eV": -7.26, "lower_mark_eV": -10.3, "upper_mark_eV": -2.8}, "Ga 4p": {"electrons_per_atom": 2.5, "centre_eV": -3.66, "lower_mark_eV": -8.1, "upper_mark_eV": -1.1}}, "states_at_the_fermi_level_per_eV_per_atom": 0.36, "mean_states_per_eV_per_atom_in_ranges_from_the_fermi_level": {"−1.5 to 0 eV": 0.33, "−0.3 to 0 eV": 0.22, "0 to 0.3 eV": 0.38, "0 to 1.5 eV": 0.59}, "shares_at_the_fermi_level_percent": {"Sc 3d": 55, "Ga 4p": 26, "Cu 3d": 6, "Ga 4s": 4, "the rest": 9}, "states_at_the_fermi_level_per_eV_per_atom_of_its_element": {"Sc 3d": 0.8, "Cu 3d": 0.091, "Ga 4s": 0.03, "Ga 4p": 0.19}}, "ground_state": {"method": "r²SCAN", "program": "our DFT code", "energy_above_hull_meV_per_atom": 0, "magnetic_order": "none"}, "notes_on_the_results": {"notes": ["Within 1.5 eV of the Fermi level the density of states, per eV and atom and averaged over about 0.1 eV, is highest (0.84) at +1.45 eV. Within 1.5 eV of the Fermi level it is lowest (0.17) at −0.20 eV."]}, "run_times": {"this_property": ["Our DFT code, r²SCAN single point with density of states (16 atoms, 216 k-points, 1,232-point k-mesh for the density of states): 85 s on 16 vCPUs (Intel Xeon)."]}}